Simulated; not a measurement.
{"reaction": "[Sr(NO₃)(H₂O)₈]⁺ ⇌ [Sr(NO₃)(OH)(H₂O)₆] + H₂O + H⁺", "what": "Loss of a proton from Sr(II) with 1 × nitrate, at a net charge of +1", "ligand": {"name": "nitrate", "as_a_neutral_molecule": "HNO₃", "SMILES_without_its_movable_protons,_and_with_its_donors_numbered": "[O-:1][N+]([O-:2])=[O:3]"}, "about": "An equilibrium in water at 25 °C and infinite dilution, of the sort that decides what wet etches, cleans and polishes dissolve and keep in solution. A complex here has one central atom, and is given in its lowest form found, with whatever number of bound waters that has. Ions and ligands are crossed to fill series, so many of these species would really precipitate, polymerise or react further, or form too slowly to be seen, and none of that is considered.", "series": ["Loss of a proton from M(II) with 1 × nitrate, at a net charge of +1", "Loss of a proton from Sr(II) with 1 × L, at a net charge of +1", "Loss of a proton from Sr(II) with n × nitrate, at a net charge of +2 − n", "Loss of a proton from Sr(II) with 1 × nitrate, at a net charge of q"], "method": {"solvent": "There are two models of the water, both inside a continuum. The fuller one gives each solute 12 explicit outer waters, beyond any that are bound to its centre. The other has no outer waters. The continuum has no hydrogen bonds, and hydrates small or highly charged ions too weakly, so without outer waters a reaction that neutralises charge is often too favourable by many powers of ten.", "structures": "The learned potential OrbMol-v2, with a cheap continuum and corrections from DFT, searched the number of bound waters, the donors, the protons' places, the shape and the conformation. The lowest forms were then relaxed in B3LYP-D4 by PySCF, in C-PCM water with SMD's radii, with def2-SVP on H to F, def2-TZVP on heavier atoms (less the main groups' f functions), and diffuse functions on N, chalcogens and halogens. They were ranked by their free energy in ωB97M-V, the main method, less 8 kJ/mol for each bound water, which is our estimate of its gain from outer waters. The lowest was given outer waters, as were any close second and any likely form with one or two more bound waters, which may last only among outer ones. The lowest of those was then taken, by that method and the potential's vibrations, or by DFT's own where those were in doubt. It's used in every method. The model with no outer waters uses the form from which that cluster was begun, which needn't be its own lowest. Except under its clusters, a species is described below as it is with no outer waters.", "outer_waters": "The learned potential searched about 250 arrangements of the outer waters on that form, and B3LYP-D4 relaxed the whole of the likeliest cluster in which the solute keeps its protons and ligands. Its vibrations are from one-sided differences of DFT's forces, less the potential's estimate of their anharmonic error. A solute X has the chemical potential of X(H₂O)₁₂, less that of (H₂O)₁₂ at a twelfth of the liquid's concentration. One minimum so stands for the liquid's many arrangements. Bound waters may come off as it relaxes, which leaves more than 12 outer ones, and those further ones are subtracted at water's own chemical potential. The solute's conformation isn't searched again among the waters, so it may keep an inner hydrogen bond that they would really open. A free ligand, or an ion with only water's ligands, usually has the mean of two or three independent searches. Any CCSD(T) value with outer waters is ωB97M-V's, plus what CCSD(T) changes in the reaction without them, in which each proton is for this counted as H₃O⁺ less H₂O. There is none if a species has another form among the waters.", "free_energies": "All methods share the terms for nuclear motion: a rigid rotor with B3LYP-D4's unscaled harmonic vibrations, from differences of its forces, with Grimme's free-rotor entropy for modes under about 100 cm⁻¹. Small imaginary wavenumbers, which waters' nearly free turns often give, count as real. The terms include the spin's multiplicity and the symmetry number, which for a complex and its clusters is that of its donors on the nearest ideal polyhedron, halved if it's chiral and its ligand isn't. A linear complex has the whole molecule's, if that is larger. Other forms, conformers and orbital degeneracy aren't counted. Solutes are at 1 mol/L, and water is the pure liquid.", "energies": "Final energies are single points by PySCF, in the def2-TZVPD basis with density fitting, in SMD's continuum of water at 25 °C, with SMD18's radii for Br and I and at least 2 Å for each metal. Elements past Kr have def2's scalar-relativistic core potentials, and there is no other relativity, no spin–orbit coupling and no counterpoise correction. The second continuum is C-PCM, with 1.2 times the van der Waals radii (1.32 Å for H, and at least 2.4 Å for metals) and no surface tensions. The values in a vacuum are on the same structures. There most ions with two or more negative charges don't bind their last electrons, which only the basis holds in.", "water": "With outer waters, a water molecule's chemical potential is the step from (H₂O)₁₂ to (H₂O)₁₃, by the means of about 16 searches of each. Without them, it's that of one molecule in the continuum, at 55.34 mol/L.", "protons": "With outer waters, the proton's chemical potential is calculated, as the step from (H₂O)₁₂ to H⁺(H₂O)₁₂. Without them it isn't calculated: its hydration free energy is −1112.5 kJ/mol, which Tissandier and colleagues derived from measurements (as given by Kelly, Cramer and Truhlar, J. Phys. Chem. B 111, 408).", "properties": "Charges, spins and Wiberg's bond orders are of ωB97M-V's orbitals in SMD, in intrinsic atomic orbitals that are built on the free atoms' Hartree–Fock orbitals. The frontier levels are that calculation's too, where the lowest empty one is often a diffuse state, and the dipole is about the centre of mass.", "tests": "Of 464 species that were searched again with twice the starts, 13 came out over 14 kJ/mol lower with outer waters, which is 2.5 powers of ten in a constant, and 13 as much higher. The largest fall was 25 kJ/mol. Of 925 searches of outer waters on ions that had several, 1 ended over 25 kJ/mol above their middle one, or the lower of two. Such a stray is left out, but wouldn't be noticed in a complex with a ligand, which nearly always has only one. In 189 reactions with no outer waters, ωB97M-V/def2-QZVPPD was 2.9 kJ/mol from the main method on average (4.2% of their free energies' mean size). In 189 reactions with no outer waters, ωB97M-V by Psi4 was 0.9 kJ/mol from the main method on average (1.3% of their free energies' mean size).", "runs": "The runs below include those on rival forms, whose warnings needn't apply to the forms that are used."}, "results": [{"model": "with 12 outer waters", "equation": "[Sr(NO₃)(H₂O)₈]⁺ ⇌ [Sr(NO₃)(OH)(H₂O)₆] + H₂O + H⁺", "known_error": "Against 183 pKa values of complexes and oxoacids that were measured, or follow from measured constants, ωB97M-V's values with 12 outer waters were 1.6 powers of ten off on average (26% of their mean size), with a mean error of −0.3. The other methods' average misses were: PBE0-D3(BJ) 2.2, r²SCAN-D4 2.6, CCSD(T) 2.1 (on 81). Between like-charged cases that differ only in the ion or the ligand, the 1548 changes were off by 55% of their measured mean size, and 90% of the 1221 of a power of ten or more had the right sign. Within one oxidation state, the 563 changes were off by 80% of their measured mean size, and 85% of the 362 of a power of ten or more had the right sign. The check of ωB97M-V, whose marks were 2 powers of ten, 50% and 85%, was missed. For the 50 with this case's charges, the mean error was −0.1, with a standard deviation of 2.5. For the 4 with this ion, the mean error was +0.3. Too few have this ligand to give an error for those.", "scatter": "Independent searches of one solute's outer waters scatter by about 6 kJ/mol, which here is a standard deviation of about 1.4 in the value.", "pKa": {"ωB97M-V": 13.5, "PBE0-D3(BJ)": 10.8, "r²SCAN-D4": 11.0}, "agreement": "The 3 methods agree in sign, and span 2.7, or 20% of ωB97M-V's value. They share the structures and the model of the water, whose errors aren't in that spread."}, {"model": "with no outer waters", "equation": "[Sr(NO₃)(H₂O)₈]⁺ ⇌ [Sr(NO₃)(OH)(H₂O)₆] + H₂O + H⁺", "known_error": "Against 184 pKa values of complexes and oxoacids that were measured, or follow from measured constants, ωB97M-V's values with no outer waters were 3.7 powers of ten off on average (61% of their mean size), with a mean error of −1.6. The other methods' average misses were: PBE0-D3(BJ) 3.7, r²SCAN-D4 3.6, LC-ωPBE-D3(BJ) 3.8, CCSD(T) 4.3 (on 98). Between like-charged cases that differ only in the ion or the ligand, the 1583 changes were off by 91% of their measured mean size, and 87% of the 1256 of a power of ten or more had the right sign. Within one oxidation state, the 564 changes were off by 118% of their measured mean size, and 85% of the 363 of a power of ten or more had the right sign. The check of ωB97M-V, whose marks were 2 powers of ten, 50% and 85%, was missed. For the 50 with this case's charges, the mean error was −2.6, with a standard deviation of 3.1. For the 4 with this ion, the mean error was −0.3. Too few have this ligand to give an error for those.", "pKa": {"ωB97M-V": 17.9, "PBE0-D3(BJ)": 18.0, "r²SCAN-D4": 17.4, "LC-ωPBE-D3(BJ)": 19.1}, "agreement": "The 4 methods agree in sign, and span 1.7, or 9% of ωB97M-V's value. They share the structures and the model of the water, whose errors aren't in that spread.", "in_another_continuum": {"ωB97M-V in C-PCM": 16.3}}], "free_energy's_parts_kJ_per_mol": {"ωB97M-V energy in a vacuum": 1062.7, "ωB97M-V SMD solvation": 203.6, "the protons' cited hydration": -1112.5, "B3LYP-D4 nuclear motion, with spin and symmetry": -51.8, "total with no outer waters": 102.0, "ωB97M-V change to the model with outer waters": -24.9, "total with 12 outer waters": 77.1}, "species": [{"species": "[Sr(NO₃)(H₂O)₈]⁺", "spin": "singlet", "coordination_number": 9, "shape": "capped square antiprismatic", "bonds_to_the_centre": [{"donor": "O of NO₃", "B3LYP-D4_lengths_Å": [2.745], "ωB97M-V_bond_orders": [0.05]}, {"donor": "H₂O", "B3LYP-D4_lengths_Å": [2.636, 2.64, 2.646, 2.659, 2.671, 2.684, 2.69, 2.692], "ωB97M-V_bond_orders": [0.05, 0.05, 0.05, 0.05, 0.04, 0.04, 0.04, 0.04]}], "ωB97M-V_charges_e": {"Sr": 1.77, "NO₃": -0.88, "H₂O, on average": 0.01}, "most_positive_proton": {"on": "O", "ωB97M-V_charge_e": 0.423, "B3LYP-D4_bond_length_Å": 0.97}, "ωB97M-V_levels_eV": {"highest filled": -10.28, "lowest empty": 0.339}, "ωB97M-V_dipole_D": 21.84, "ωB97M-V_SMD_solvation_energy_kJ_per_mol": -386.8, "B3LYP-D4_zero_point_energy_kJ_per_mol": 536.2, "symmetry_number": 1, "searched": {"relaxations by the learned potential": 528, "constitutions ranked by DFT": 40, "forms that DFT began to relax": 16}, "other_forms": [{"form": "[Sr(NO₃)(H₂O)₇]⁺", "spin": "singlet", "shape": "tricapped trigonal prismatic", "donors": {"O of NO₃": 2, "H₂O": 7}, "free_energy_above_it_with_no_outer_waters_kJ_per_mol": {"ωB97M-V": -15.8, "PBE0-D3(BJ)": -14.8, "r²SCAN-D4": -13.1, "LC-ωPBE-D3(BJ)": -20.1}}, {"form": "[Sr(NO₃)(H₂O)₆]⁺", "spin": "singlet", "shape": "dodecahedral", "donors": {"O of NO₃": 2, "H₂O": 6}, "free_energy_above_it_with_no_outer_waters_kJ_per_mol": {"ωB97M-V": -13.2, "PBE0-D3(BJ)": -16.6, "r²SCAN-D4": -9.3, "LC-ωPBE-D3(BJ)": -22.6}}], "B3LYP-D4_harmonic_wavenumbers_cm⁻¹": "1i 31 42 50 56 60 66 68 75 77 88 90 92 96 104 112 114 126 130 132 134 141 150 162 166 166 171 177 188 198 201 207 211 216 223 228 236 261 275 283 319 343 349 356 360 362 387 413 418 567 714 738 754 836 1111 1345 1427 1565 1568 1573 1574 1575 1586 1587 1610 3614 3646 3760 3770 3771 3771 3771 3772 3822 3822 3840 3848 3849 3850 3850 3850", "B3LYP-D4_atoms_Å": "Sr 0.000 0.000 0.000; O 2.185 -0.078 1.661; N 3.191 0.656 1.814; O 3.937 0.502 2.792; O 3.438 1.553 0.962; O 0.812 2.515 0.289; O -2.058 1.731 -0.064; O 0.640 -2.118 -1.495; O -0.665 0.521 -2.501; O -0.847 0.580 2.439; O 2.279 0.381 -1.367; O 0.221 -2.137 1.623; O -2.205 -1.433 -0.169; H 1.754 2.477 0.543; H 0.388 3.068 0.962; H -2.931 1.391 -0.313; H -1.964 2.557 -0.563; H 1.577 -2.162 -1.740; H 0.417 -3.015 -1.202; H -0.508 -0.154 -3.180; H -1.541 0.883 -2.705; H -0.931 -0.129 3.094; H -1.680 1.073 2.494; H 2.856 0.878 -0.754; H 2.239 0.921 -2.171; H 1.067 -2.065 2.094; H 0.244 -3.012 1.208; H -2.876 -1.256 -0.846; H -2.710 -1.661 0.627", "forms_compared_with_outer_waters": {"about": "Each is from its own search, and as DFT left it. Their free energies are by ωB97M-V and the learned potential's vibrations, and are unsure by about 10 kJ/mol. ", "forms": [{"form": "[Sr(NO₃)(H₂O)₈]⁺", "spin": "singlet", "shape": "capped square antiprismatic", "donors": {"O of NO₃": 1, "H₂O": 8}, "free_energy_kJ_per_mol": 0}, {"form": "[Sr(NO₃)(H₂O)₇]⁺", "spin": "singlet", "shape": "capped square antiprismatic", "donors": {"O of NO₃": 2, "H₂O": 7}, "free_energy_kJ_per_mol": 2}]}, "its_clusters_with_outer_waters": [{"hydrogen_bonds_given_to_the_outer_waters": 13, "hydrogen_bonds_taken_from_them": 7, "ωB97M-V_charge_on_them_e": 0.3, "B3LYP-D4_bonds_to_the_centre_Å": {"O of NO₃": [2.711], "H₂O": [2.627, 2.666, 2.668, 2.711, 2.712, 2.717, 2.732, 2.894]}, "ωB97M-V_chemical_potential_less_that_with_no_outer_waters_kJ_per_mol": 16.7}], "the_first_cluster's_B3LYP-D4_atoms_Å": "Sr 0.000 0.000 0.000; O 1.656 -0.084 2.144; N 2.846 0.286 2.276; O 3.715 -0.545 2.628; O 3.166 1.472 2.061; O 0.889 2.468 0.682; O -1.862 1.841 -0.728; O 0.757 -2.106 -1.836; O -0.251 0.227 -2.711; O -1.478 0.524 2.158; O 2.475 0.316 -0.821; O 0.078 -2.404 1.252; O -2.185 -1.379 -0.656; H 1.780 2.278 1.041; H 0.379 2.763 1.477; H -2.260 1.579 -1.589; H -1.425 2.708 -0.898; H 1.692 -2.316 -1.621; H 0.238 -2.906 -1.626; H 0.020 -0.713 -2.777; H -1.193 0.282 -2.968; H -1.604 -0.290 2.696; H -2.382 0.784 1.885; H 2.929 -0.543 -0.946; H 2.488 0.767 -1.694; H 1.000 -2.670 1.477; H -0.263 -3.107 0.659; H -2.646 -1.046 -1.440; H -2.874 -1.423 0.052; O -0.504 2.935 2.995; H -0.914 2.049 2.846; H -1.243 3.562 2.972; O -5.179 0.261 -1.469; H -4.854 0.616 -0.615; H -5.333 -0.696 -1.293; O 2.002 1.708 -3.185; H 2.436 1.432 -4.006; H 1.132 1.246 -3.184; O -4.011 -1.493 1.397; H -3.364 -1.725 2.100; H -4.102 -0.519 1.415; O -5.542 -2.416 -0.722; H -4.998 -2.268 0.083; H -5.026 -3.036 -1.261; O -0.256 4.026 -1.221; H 0.339 3.603 -0.558; H -0.480 4.891 -0.845; O 2.760 -2.988 1.684; H 3.134 -2.213 2.163; H 3.098 -3.775 2.137; O -1.863 -2.013 3.099; H -1.099 -2.290 2.532; H -1.733 -2.422 3.967; O -3.913 1.308 0.910; H -4.350 2.076 1.307; H -3.202 1.665 0.312; O -1.120 -3.877 -0.792; H -1.674 -4.660 -0.924; H -1.714 -3.090 -0.837; O 3.339 -2.344 -0.917; H 4.115 -2.787 -1.288; H 3.238 -2.679 0.007; O -3.017 0.761 -3.016; H -3.863 0.552 -2.534; H -3.273 1.300 -3.779"}, {"species": "[Sr(NO₃)(OH)(H₂O)₆]", "spin": "singlet", "coordination_number": 8, "shape": "distorted dodecahedral", "bonds_to_the_centre": [{"donor": "O of NO₃", "B3LYP-D4_lengths_Å": [2.574], "ωB97M-V_bond_orders": [0.07]}, {"donor": "H₂O", "B3LYP-D4_lengths_Å": [2.558, 2.57, 2.638, 2.641, 2.644, 2.648], "ωB97M-V_bond_orders": [0.06, 0.05, 0.05, 0.05, 0.05, 0.05]}, {"donor": "OH", "B3LYP-D4_lengths_Å": [3.052], "ωB97M-V_bond_orders": ["under 0.03"]}], "ωB97M-V_charges_e": {"Sr": 1.8, "NO₃": -0.9, "H₂O, on average": -0.05, "OH": -0.6}, "most_positive_proton": {"on": "O", "ωB97M-V_charge_e": 0.428, "B3LYP-D4_bond_length_Å": 0.97}, "ωB97M-V_levels_eV": {"highest filled": -10.26, "lowest empty": 0.422}, "ωB97M-V_dipole_D": 14.06, "ωB97M-V_SMD_solvation_energy_kJ_per_mol": -152.4, "B3LYP-D4_zero_point_energy_kJ_per_mol": 452.7, "symmetry_number": 1, "searched": {"relaxations by the learned potential": 176, "constitutions ranked by DFT": 14, "forms that DFT began to relax": 9}, "other_forms": [{"form": "[Sr(NO₃)(OH)(H₂O)₅]", "spin": "singlet", "shape": "capped trigonal prismatic", "donors": {"O of NO₃": 1, "H₂O": 5, "OH": 1}, "free_energy_above_it_with_no_outer_waters_kJ_per_mol": {"ωB97M-V": -15.9, "PBE0-D3(BJ)": -12.8, "r²SCAN-D4": -6.8, "LC-ωPBE-D3(BJ)": -18.9}}, {"form": "[Sr(NO₃)(OH)(H₂O)₄]", "spin": "singlet", "shape": "capped octahedral", "donors": {"O of NO₃": 2, "H₂O": 4, "OH": 1}, "free_energy_above_it_with_no_outer_waters_kJ_per_mol": {"ωB97M-V": -13.6, "PBE0-D3(BJ)": -11.3, "r²SCAN-D4": -4.2, "LC-ωPBE-D3(BJ)": -18.8}}], "B3LYP-D4_harmonic_wavenumbers_cm⁻¹": "17 22 37 42 56 66 75 81 99 103 108 121 123 142 148 168 172 184 186 194 212 223 227 230 246 276 311 344 350 355 365 371 377 381 436 482 512 526 569 680 742 756 818 830 903 925 1012 1115 1349 1427 1574 1579 1587 1597 1610 1627 3113 3116 3134 3233 3495 3765 3816 3818 3818 3819 3820 3831 3843", "B3LYP-D4_atoms_Å": "Sr 0.000 0.000 0.000; O 2.542 0.395 0.104; N 3.570 -0.299 -0.129; O 3.466 -1.361 -0.787; O 4.673 0.076 0.292; O 0.013 2.566 0.614; O 0.589 -2.007 1.473; O -2.426 -0.751 -0.724; O -2.459 1.807 -0.005; O -1.584 0.416 2.081; O 0.886 -1.669 -1.742; O -0.784 1.485 -2.043; H 1.856 -1.664 -1.578; H -0.978 2.568 0.480; H 0.157 2.838 1.533; H 0.375 -2.080 2.416; H 1.376 -2.559 1.344; H -2.930 -1.349 -0.153; H -2.729 0.173 -0.487; H -3.236 2.382 -0.014; H -2.140 0.993 1.481; H -2.170 -0.293 2.385; H 0.777 -1.551 -2.698; H -1.565 1.763 -1.483; H -1.159 1.052 -2.824", "forms_compared_with_outer_waters": {"about": "Each is from its own search, and as DFT left it. Their free energies are by ωB97M-V and the learned potential's vibrations, and are unsure by about 10 kJ/mol. ", "forms": [{"form": "[Sr(NO₃)(OH)(H₂O)₆]", "spin": "singlet", "shape": "tricapped trigonal prismatic", "donors": {"O of NO₃": 2, "H₂O": 6, "OH": 1}, "free_energy_kJ_per_mol": 0}, {"form": "[Sr(NO₃)(OH)(H₂O)₅]", "spin": "singlet", "shape": "dodecahedral", "donors": {"O of NO₃": 2, "H₂O": 5, "OH": 1}, "free_energy_kJ_per_mol": 8}]}, "its_clusters_with_outer_waters": [{"its_form_in_this_cluster": {"form": "[Sr(NO₃)(OH)(H₂O)₆]", "spin": "singlet", "shape": "tricapped trigonal prismatic", "donors": {"O of NO₃": 2, "H₂O": 6, "OH": 1}}, "hydrogen_bonds_given_to_the_outer_waters": 8, "hydrogen_bonds_taken_from_them": 6, "ωB97M-V_charge_on_them_e": 0.09, "B3LYP-D4_bonds_to_the_centre_Å": {"O of NO₃": [2.691, 2.703], "H₂O": [2.558, 2.604, 2.637, 2.641, 2.691, 2.71], "OH": [3.164]}, "ωB97M-V_chemical_potential_less_that_with_no_outer_waters_kJ_per_mol": -24.3}], "the_first_cluster's_B3LYP-D4_atoms_Å": "Sr 0.000 0.000 0.000; O 1.853 0.859 1.770; N 2.845 0.747 1.019; O 2.642 0.474 -0.199; O 3.998 0.891 1.449; O -0.416 2.647 0.408; O 0.737 -2.023 1.381; O -2.387 -1.024 -0.703; O -2.761 1.527 -0.239; O -1.708 0.441 1.965; O 0.497 -1.808 -1.807; O -0.878 1.238 -2.156; H 1.416 -2.100 -2.037; H -1.381 2.475 0.214; H -0.374 2.818 1.366; H 0.610 -2.021 2.358; H 0.359 -2.859 1.040; H -2.707 -1.664 -0.022; H -2.788 -0.122 -0.520; H -3.602 1.997 -0.321; H -2.366 0.842 1.332; H -2.119 -0.319 2.436; H 0.063 -1.568 -2.658; H -1.738 1.446 -1.701; H -1.051 0.594 -2.878; O -2.311 -1.831 3.391; H -1.391 -1.875 3.757; H -2.908 -1.876 4.152; O -0.430 2.335 3.391; H -1.046 2.870 3.913; H -0.988 1.637 2.959; O 4.626 -0.533 -1.863; H 4.038 -0.095 -1.209; H 5.435 -0.744 -1.372; O 3.000 -2.664 -2.434; H 3.651 -1.949 -2.223; H 3.250 -3.409 -1.866; O -0.504 -3.902 -0.283; H -0.185 -4.770 -0.569; H -0.199 -3.257 -0.967; O 3.831 0.997 4.329; H 3.932 0.957 3.355; H 4.392 0.281 4.665; O 1.125 0.605 4.951; H 2.071 0.747 4.717; H 0.620 1.267 4.424; O 1.227 2.973 -2.644; H 0.447 2.388 -2.502; H 1.437 2.876 -3.584; O 0.313 -1.807 4.091; H 0.677 -2.473 4.693; H 0.636 -0.922 4.427; O -2.880 -3.114 0.997; H -2.641 -2.761 1.882; H -2.057 -3.503 0.630; O -3.229 -2.058 -3.054; H -2.996 -1.674 -2.166; H -4.070 -1.643 -3.299; O -0.983 -0.871 -3.954; H -0.804 -0.896 -4.905; H -1.849 -1.332 -3.812"}], "run_times": ["a search by a learned potential (OrbMol-v2, with a cheap continuum), with single points by B3LYP-D4 in C-PCM water in PySCF, 2 runs (3 to 29 atoms): 18 to 431 s each on 8 vCPUs (AMD EPYC, Intel Xeon).", "relaxation of the likeliest forms by B3LYP-D4 in C-PCM water, in PySCF, 3 runs (25 to 26 atoms): 1,074 to 2,493 s each on 8 vCPUs (AMD EPYC, Intel Xeon).", "a search by a learned potential (OrbMol-v2, with a cheap continuum), with single points and forces by B3LYP-D4 in C-PCM water in PySCF, 3 runs (28 to 29 atoms): 826 to 979 s each on 8 vCPUs (AMD EPYC).", "relaxation of the likeliest forms by B3LYP-D4 in C-PCM water, in PySCF (29 atoms): 690 s on 16 vCPUs (AMD EPYC).", "relaxation of the likeliest forms by B3LYP-D4 in C-PCM water, in PySCF (3 atoms): 17 s on 4 vCPUs (AMD EPYC).", "vibrations by B3LYP-D4 in C-PCM water, in PySCF (3 atoms): 5 s on 4 vCPUs (AMD EPYC).", "def2-TZVPD single points in PySCF, in four functionals in SMD water, and in ωB97M-V also in C-PCM and a vacuum, 11 runs (3 to 26 atoms): 11 to 1,260 s each on 4 vCPUs (AMD EPYC, Intel Xeon).", "def2-TZVPD single points in PySCF, in four functionals in SMD water, and in ωB97M-V also in C-PCM and a vacuum, 2 runs (29 atoms): 633 to 753 s each on 8 vCPUs (AMD EPYC).", "vibrations by B3LYP-D4 in C-PCM water, in PySCF, 6 runs (19 to 29 atoms): 294 to 1,145 s each on 16 vCPUs (AMD EPYC, Intel Xeon).", "a search of outer waters by a learned potential (OrbMol-v2, with a cheap continuum), 4 runs (58 to 65 atoms): 640 to 1,583 s each on 32 vCPUs (AMD EPYC, Intel Xeon).", "relaxation with outer waters by B3LYP-D4 in C-PCM water, in PySCF, 3 runs (61 to 65 atoms): 882 to 1,454 s each on 32 vCPUs (AMD EPYC).", "def2-TZVPD single points in PySCF, in three functionals in SMD water, 4 runs (58 to 65 atoms): 851 to 1,632 s each on 32 vCPUs (AMD EPYC, Intel Xeon).", "vibrations with outer waters by B3LYP-D4 in C-PCM water, in PySCF, 7 runs (61 to 65 atoms): 2,134 to 3,189 s each on 32 vCPUs (AMD EPYC, Intel Xeon).", "relaxation with outer waters by B3LYP-D4 in C-PCM water, in PySCF (58 atoms): 1,146 s on 16 vCPUs (AMD EPYC)."]}